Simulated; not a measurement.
{"formula": "Sc3Hf3NbN8", "space_group": "R-3m", "property": "relaxed structure and formation energy", "method": {"name": "r²SCAN", "program": "dft", "known_error": "On compounds other than oxides and halides in our tests, it missed measured formation enthalpies by 0.06 eV per atom and volumes by 1.6% on average. Its competing phases and elements may have used any of our builds. Put on one zero, their energies agreed within 0.13 meV per atom in nine of ten, but about one magnetic run in fifty ended in another state."}, "notes": ["A learned potential took the relaxation's first steps, and DFT finished it. No distortion of lower symmetry was looked for, except any that an order of spins or orbitals brings, so the crystal may be unstable against one.", "The values with spin–orbit coupling rest on a further run, with no atom moved. All the others leave it out.", "The hull is built from a list of measured and predicted phases of these elements, in the same method. Most of those were relaxed by a learned potential and then loosely by DFT, which in a few left the potential's cell as it was.", "In our tests the cohesive energies of 22 transition metals missed by 0.4 eV per atom on average, and a compound carries its elements' errors in proportion.", "The states at the Fermi level are averaged over about 0.1 eV.", "A label such as N1 counts that element's sites, in the structure's order.", "Our list of phases has no other structure of this formula, so none was compared."], "structure": {"cell": {"a": 6.331, "c": 15.558}, "sites": [["Sc", "9d", 0.5, 0, 0.5], ["Hf", "9e", 0.5, 0, 0], ["Nb", "3a", 0, 0, 0], ["N", "6c", 0, 0, 0.2514], ["N", "18h", 0.1591, 0.8409, 0.0769]], "relaxed_in": "r²SCAN", "before_relaxation": {"source": "a calculated one from the Alexandria database", "space_group": "R-3m", "cell": {"a": 6.355, "c": 15.616}, "sites": [["Sc", "9d", 0.5, 0, 0.5], ["Hf", "9e", 0.5, 0, 0], ["Nb", "3a", 0, 0, 0], ["N", "6c", 0, 0, 0.2516], ["N", "18h", 0.1604, 0.8396, 0.0774]]}}, "values": {"formation_energy_eV_per_atom": -1.886, "energy_above_hull_meV_per_atom": 75, "cohesive_energy_eV_per_atom": 6.95, "band_gap_eV": 0.0, "states_at_fermi_level_per_eV_per_atom": 0.16, "unenhanced_sommerfeld_coefficient_mJ_per_K2_per_mol_of_atoms": 0.37, "density_g_per_cm3": 8.08, "volume_Å3_per_atom": 12.0, "magnetic_order": "none", "formation_energy_with_spin_orbit_eV_per_atom": -1.884, "band_gap_with_spin_orbit_eV": 0.0, "states_at_fermi_level_with_spin_orbit_per_eV_per_atom": 0.16, "dimensions_of_bonding": 3, "is_polar": false, "nearest_neighbours_Å": {"Nb–N": 2.12, "Hf–N": 2.22, "Sc–N": 2.25}, "neighbours": {"Sc": "6 N (2 at 2.25 and 4 at 2.27 Å), 4 Sc at 3.17 Å, 4 Hf at 3.17 Å and 2 Nb at 3.17 Å [ScN₆ octahedron, angles 84 to 96°]", "Hf": "6 N (4 at 2.22 and 2 at 2.23 Å), 4 Hf at 3.17 Å, 2 Nb at 3.17 Å and 4 Sc at 3.17 Å [HfN₆ octahedron, angles 84 to 96°]", "Nb": "6 N at 2.12 Å, 6 Hf at 3.17 Å and 6 Sc at 3.17 Å [NbN₆ octahedron]", "N1": "3 Hf at 2.23 Å and 3 Sc at 2.25 Å", "N2": "1 Nb at 2.12 Å, 2 Hf at 2.22 Å and 2 Sc at 2.27 Å"}, "lowest_mixture_of_other_formulas": [{"formula": "Hf3N4", "space_group": "Pnma", "share_of_atoms": 0.404, "formation_energy_eV_per_atom": -1.873, "structure_is_from": "the Materials Project"}, {"formula": "Sc5HfN6", "space_group": "C2/m", "share_of_atoms": 0.32, "formation_energy_eV_per_atom": -2.196, "structure_is_from": "Alexandria"}, {"formula": "ScNbN2", "space_group": "P6_3/mmc", "share_of_atoms": 0.267, "formation_energy_eV_per_atom": -1.874, "structure_is_by_analogy": true}, {"formula": "N2", "space_group": "Pa-3", "share_of_atoms": 0.009, "formation_energy_eV_per_atom": -0.016, "structure_is_from": "the Materials Project"}], "energy_above_that_mixture_meV_per_atom": 75}, "notes_on_the_results": {"notes": ["Through its 6 N, Sc shares edges with 4 Sc, 4 Hf and 2 Nb, and corners with 6 Hf. Through its 6 N, Hf shares edges with 4 Sc, 4 Hf and 2 Nb, and corners with 6 Sc. Through its 6 N, Nb shares edges with 6 Sc and 6 Hf.", "The formation energy is relative to hcp Sc (ferromagnetic in r²SCAN, unlike the real metal; the moments lower that metal by about 40 meV per Sc atom), hcp Hf, bcc Nb and N₂ molecules.", "No lower state came from starting with parallel spins."]}, "run_times": {"relaxation_and_ground_state": ["The learned potential PET-MAD, first guess at the structure, which DFT may not use (15 atoms): 18 s on 4 vCPUs (AMD EPYC).", "r²SCAN single point, 5 runs (15 atoms): from 19 s (6×6×6 k-mesh, light settings) to 42 s (8×8×8 k-mesh) on 4 vCPUs (Intel Xeon), summing to 2.4 min.", "r²SCAN relaxation (15 atoms, 6×6×6 k-mesh, 5 steps): 6 s on 16 vCPUs (AMD EPYC).", "r²SCAN single point with band energies (15 atoms, 320 k-points, bands at 162 k-points): 9 s on 16 vCPUs (AMD EPYC).", "r²SCAN single point with density of states (15 atoms, 5×5×5 k-mesh, 10×10×10 k-mesh for the density of states): 11 s on 16 vCPUs (AMD EPYC).", "r²SCAN+SOC single point with density of states (15 atoms, 5×5×5 k-mesh, 10×10×10 k-mesh for the density of states): 21 s on 16 vCPUs (AMD EPYC).", "Together these used 23 vCPU-minutes."]}}